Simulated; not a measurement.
{"series": "C on Ge in SiGe", "what_changes": "the dopant's concentration, and with it the shape of its ordered array", "about": "These values are gathered from the members' own records, and the series may have further members that aren't given here. A pair of members is compared in the methods that have both. The methods disagree on it if two put it in opposite orders, each by more than any stated margin, and it's otherwise too close to tell if one is within that margin. Signs are counted likewise. A percentage is null where the mean size is within the margin. Agreement between methods doesn't show that they're right.", "quantities": [{"quantity": "free electrons for each dopant, with holes negative", "methods_and_checks": ["Plane-wave PAW calculations in VASP 6.6.1 (our patched build) of ordered supercells with the undoped lattice, on r²SCAN's structures (with rVV10 in a layered host), with no spin–orbit coupling. Our own script unfolds their bands onto the host's."], "members": [{"member": "0.926% of the Ge sites (2.2×10²⁰ cm⁻³)", "r²SCAN": 0.0, "TASK": 0.0, "LAK": 0.0}, {"member": "1.56% of the Ge sites (3.7×10²⁰ cm⁻³)", "note": "In r²SCAN, TASK and LAK other states lie between the host's edges, so the cell's own gap is narrower.", "r²SCAN": 0.0, "TASK": 0.0, "LAK": 0.0}, {"member": "3.12% of the Ge sites (7.3×10²⁰ cm⁻³)", "note": "In HSE06, r²SCAN, TASK and LAK other states lie between the host's edges, so the cell's own gap is narrower.", "HSE06": 0.0, "r²SCAN": 0.0, "TASK": 0.0, "LAK": 0.0}, {"member": "3.7% of the Ge sites (8.7×10²⁰ cm⁻³)", "note": "In HSE06, r²SCAN, TASK and LAK other states lie between the host's edges, so the cell's own gap is narrower.", "HSE06": 0.0, "r²SCAN": 0.0, "TASK": 0.0, "LAK": 0.0}, {"member": "6.25% of the Ge sites (1.5×10²¹ cm⁻³)", "note": "In HSE06, r²SCAN, TASK and LAK other states lie between the host's edges, so the cell's own gap is narrower.", "HSE06": 0.0, "r²SCAN": 0.0, "TASK": 0.0, "LAK": 0.0}], "agreement": {"margin": 0.15, "all methods": {"on_each_member's_sign": {"agree": 0, "disagree": 0, "too_close_to_tell": 5}, "on_each_pair's_order": {"agree": 0, "disagree": 0, "too_close_to_tell": 10}}, "TASK against r²SCAN": {"on_each_member's_sign": {"agree": 0, "disagree": 0, "too_close_to_tell": 5}, "on_each_pair's_order": {"agree": 0, "disagree": 0, "too_close_to_tell": 10}, "mean_difference": 0.0, "mean_absolute_difference_as_percent_of_the_mean_size": null, "mean_absolute_difference_in_changes_between_members_as_percent_of_their_mean_size": null}, "LAK against r²SCAN": {"on_each_member's_sign": {"agree": 0, "disagree": 0, "too_close_to_tell": 5}, "on_each_pair's_order": {"agree": 0, "disagree": 0, "too_close_to_tell": 10}, "mean_difference": 0.0, "mean_absolute_difference_as_percent_of_the_mean_size": null, "mean_absolute_difference_in_changes_between_members_as_percent_of_their_mean_size": null}, "HSE06 against r²SCAN": {"on_each_member's_sign": {"agree": 0, "disagree": 0, "too_close_to_tell": 3}, "on_each_pair's_order": {"agree": 0, "disagree": 0, "too_close_to_tell": 3}, "mean_difference": 0.0, "mean_absolute_difference_as_percent_of_the_mean_size": null, "mean_absolute_difference_in_changes_between_members_as_percent_of_their_mean_size": null}}}, {"quantity": "the gap between the cell's own filled and empty bands, at the undoped lattice, in eV", "methods_and_checks": ["Plane-wave PAW calculations in VASP 6.6.1 (our patched build) of ordered supercells with the undoped lattice, on r²SCAN's structures (with rVV10 in a layered host), with no spin–orbit coupling. Our own script unfolds their bands onto the host's. It's over the k-points that were run, and counts the dopant's own bands. It's negative where they overlap, and isn't given where the carriers are clearly free or a band is partly filled."], "members": [{"member": "0.926% of the Ge sites (2.2×10²⁰ cm⁻³)", "r²SCAN": 0.756, "TASK": 1.076, "LAK": 1.092}, {"member": "1.56% of the Ge sites (3.7×10²⁰ cm⁻³)", "note": "In r²SCAN, TASK and LAK other states lie between the host's edges, so the cell's own gap is narrower.", "r²SCAN": 0.664, "TASK": 0.994, "LAK": 0.989}, {"member": "3.12% of the Ge sites (7.3×10²⁰ cm⁻³)", "note": "In HSE06, r²SCAN, TASK and LAK other states lie between the host's edges, so the cell's own gap is narrower.", "HSE06": 0.968, "r²SCAN": 0.621, "TASK": 0.971, "LAK": 0.951}, {"member": "3.7% of the Ge sites (8.7×10²⁰ cm⁻³)", "note": "In HSE06, r²SCAN, TASK and LAK other states lie between the host's edges, so the cell's own gap is narrower.", "HSE06": 0.684, "r²SCAN": 0.307, "TASK": 0.622, "LAK": 0.622}, {"member": "6.25% of the Ge sites (1.5×10²¹ cm⁻³)", "note": "In HSE06, r²SCAN, TASK and LAK other states lie between the host's edges, so the cell's own gap is narrower.", "HSE06": 0.958, "r²SCAN": 0.623, "TASK": 0.983, "LAK": 0.944}], "agreement": {"margin": 0.01, "all methods": {"on_each_member's_sign": {"agree": 5, "disagree": 0}, "on_each_pair's_order": {"agree": 9, "disagree": 0, "too_close_to_tell": 1}}, "TASK against r²SCAN": {"on_each_member's_sign": {"agree": 5, "disagree": 0}, "on_each_pair's_order": {"agree": 9, "disagree": 0, "too_close_to_tell": 1}, "mean_difference": 0.335, "mean_absolute_difference_as_percent_of_the_mean_size": 56.4, "mean_absolute_difference_in_changes_between_members_as_percent_of_their_mean_size": 12.8}, "LAK against r²SCAN": {"on_each_member's_sign": {"agree": 5, "disagree": 0}, "on_each_pair's_order": {"agree": 9, "disagree": 0, "too_close_to_tell": 1}, "mean_difference": 0.325, "mean_absolute_difference_as_percent_of_the_mean_size": 54.8, "mean_absolute_difference_in_changes_between_members_as_percent_of_their_mean_size": 5.4}, "HSE06 against r²SCAN": {"on_each_member's_sign": {"agree": 3, "disagree": 0}, "on_each_pair's_order": {"agree": 2, "disagree": 0, "too_close_to_tell": 1}, "mean_difference": 0.353, "mean_absolute_difference_as_percent_of_the_mean_size": 68.3, "mean_absolute_difference_in_changes_between_members_as_percent_of_their_mean_size": 13.3}}}, {"quantity": "the change in the gap between the host's band edges, at the undoped lattice, in eV", "methods_and_checks": ["Plane-wave PAW calculations in VASP 6.6.1 (our patched build) of ordered supercells with the undoped lattice, on r²SCAN's structures (with rVV10 in a layered host), with no spin–orbit coupling. Our own script unfolds their bands onto the host's. None of these functionals has the carriers' dynamical screening, which narrows a real doped crystal's gap, and only the hybrid has part of their exchange. The gap's narrowing by carriers missed our check: for Si in β-Ga₂O₃ and Zn in GaAs, HSE06 gave only about 12% of that inferred from measurements, and the meta-GGAs about 5%. For 11 isovalent dopants in tetrahedral hosts and In₂O₃, HSE06's change of gap, with the lattice free, always had the measured sign, and a median error of 0.02 eV, or 18% (15 to 34% in the meta-GGAs). It missed our check on the differences between one host's dopants. The array's shape matters. For 147 dopants in two shapes of cell, scaled to one concentration, r²SCAN's change of gap differed by a median of 0.012 eV (28% of it), and for one in ten by over 0.04 eV, or more than its own size. The edges are the host's own, at Γ and at 0.83 of the way from Γ to X, and each is the mean of any states that the dopant splits, at one k-point of the cell. Its own states, a split-off one or another valley may lie further into the gap."], "members": [{"member": "0.926% of the Ge sites (2.2×10²⁰ cm⁻³)", "r²SCAN": -0.002, "TASK": -0.006, "LAK": -0.004}, {"member": "1.56% of the Ge sites (3.7×10²⁰ cm⁻³)", "note": "In r²SCAN, TASK and LAK other states lie between the host's edges, so the cell's own gap is narrower.", "r²SCAN": -0.02, "TASK": -0.032, "LAK": -0.024}, {"member": "3.12% of the Ge sites (7.3×10²⁰ cm⁻³)", "note": "In HSE06, r²SCAN, TASK and LAK other states lie between the host's edges, so the cell's own gap is narrower.", "HSE06": -0.024, "r²SCAN": -0.027, "TASK": -0.045, "LAK": -0.034}, {"member": "3.7% of the Ge sites (8.7×10²⁰ cm⁻³)", "note": "In HSE06, r²SCAN, TASK and LAK other states lie between the host's edges, so the cell's own gap is narrower.", "HSE06": -0.04, "r²SCAN": -0.049, "TASK": -0.073, "LAK": -0.064}, {"member": "6.25% of the Ge sites (1.5×10²¹ cm⁻³)", "note": "In HSE06, r²SCAN, TASK and LAK other states lie between the host's edges, so the cell's own gap is narrower.", "HSE06": -0.009, "r²SCAN": -0.011, "TASK": -0.028, "LAK": -0.018}], "agreement": {"margin": 0.01, "all methods": {"on_each_member's_sign": {"agree": 3, "disagree": 0, "too_close_to_tell": 2}, "on_each_pair's_order": {"agree": 7, "disagree": 0, "too_close_to_tell": 3}}, "TASK against r²SCAN": {"on_each_member's_sign": {"agree": 4, "disagree": 0, "too_close_to_tell": 1}, "on_each_pair's_order": {"agree": 7, "disagree": 0, "too_close_to_tell": 3}, "mean_difference": -0.015, "mean_absolute_difference_as_percent_of_the_mean_size": 68.8, "mean_absolute_difference_in_changes_between_members_as_percent_of_their_mean_size": 41.8}, "LAK against r²SCAN": {"on_each_member's_sign": {"agree": 4, "disagree": 0, "too_close_to_tell": 1}, "on_each_pair's_order": {"agree": 7, "disagree": 0, "too_close_to_tell": 3}, "mean_difference": -0.007, "mean_absolute_difference_as_percent_of_the_mean_size": 32.1, "mean_absolute_difference_in_changes_between_members_as_percent_of_their_mean_size": 26.4}, "HSE06 against r²SCAN": {"on_each_member's_sign": {"agree": 2, "disagree": 0, "too_close_to_tell": 1}, "on_each_pair's_order": {"agree": 3, "disagree": 0}, "mean_difference": 0.00467, "mean_absolute_difference_as_percent_of_the_mean_size": 16.1, "mean_absolute_difference_in_changes_between_members_as_percent_of_their_mean_size": 18.4}}}, {"quantity": "the change in the gap once the lattice is free, in eV", "methods_and_checks": ["Plane-wave PAW calculations in VASP 6.6.1 (our patched build) of ordered supercells with the undoped lattice, on r²SCAN's structures (with rVV10 in a layered host), with no spin–orbit coupling. Our own script unfolds their bands onto the host's. None of these functionals has the carriers' dynamical screening, which narrows a real doped crystal's gap, and only the hybrid has part of their exchange. The gap's narrowing by carriers missed our check: for Si in β-Ga₂O₃ and Zn in GaAs, HSE06 gave only about 12% of that inferred from measurements, and the meta-GGAs about 5%. For 11 isovalent dopants in tetrahedral hosts and In₂O₃, HSE06's change of gap, with the lattice free, always had the measured sign, and a median error of 0.02 eV, or 18% (15 to 34% in the meta-GGAs). It missed our check on the differences between one host's dopants. The array's shape matters. For 147 dopants in two shapes of cell, scaled to one concentration, r²SCAN's change of gap differed by a median of 0.012 eV (28% of it), and for one in ten by over 0.04 eV, or more than its own size. The edges are the host's own, at Γ and at 0.83 of the way from Γ to X, and each is the mean of any states that the dopant splits, at one k-point of the cell. Its own states, a split-off one or another valley may lie further into the gap. To that is added the undoped host's change of gap, in r²SCAN, under the strain that would free the doped cell."], "members": [{"member": "0.926% of the Ge sites (2.2×10²⁰ cm⁻³)", "r²SCAN": -0.012, "TASK": -0.015, "LAK": -0.013}, {"member": "1.56% of the Ge sites (3.7×10²⁰ cm⁻³)", "note": "In r²SCAN, TASK and LAK other states lie between the host's edges, so the cell's own gap is narrower.", "r²SCAN": -0.036, "TASK": -0.048, "LAK": -0.04}, {"member": "3.12% of the Ge sites (7.3×10²⁰ cm⁻³)", "note": "In HSE06, r²SCAN, TASK and LAK other states lie between the host's edges, so the cell's own gap is narrower.", "HSE06": -0.055, "r²SCAN": -0.058, "TASK": -0.076, "LAK": -0.065}, {"member": "3.7% of the Ge sites (8.7×10²⁰ cm⁻³)", "note": "In HSE06, r²SCAN, TASK and LAK other states lie between the host's edges, so the cell's own gap is narrower.", "HSE06": -0.075, "r²SCAN": -0.084, "TASK": -0.108, "LAK": -0.099}, {"member": "6.25% of the Ge sites (1.5×10²¹ cm⁻³)", "note": "In HSE06, r²SCAN, TASK and LAK other states lie between the host's edges, so the cell's own gap is narrower.", "HSE06": -0.071, "r²SCAN": -0.073, "TASK": -0.09, "LAK": -0.08}], "agreement": {"margin": 0.01, "all methods": {"on_each_member's_sign": {"agree": 5, "disagree": 0}, "on_each_pair's_order": {"agree": 9, "disagree": 0, "too_close_to_tell": 1}}, "TASK against r²SCAN": {"on_each_member's_sign": {"agree": 5, "disagree": 0}, "on_each_pair's_order": {"agree": 10, "disagree": 0}, "mean_difference": -0.0148, "mean_absolute_difference_as_percent_of_the_mean_size": 28.1, "mean_absolute_difference_in_changes_between_members_as_percent_of_their_mean_size": 26.5}, "LAK against r²SCAN": {"on_each_member's_sign": {"agree": 5, "disagree": 0}, "on_each_pair's_order": {"agree": 10, "disagree": 0}, "mean_difference": -0.0068, "mean_absolute_difference_as_percent_of_the_mean_size": 12.9, "mean_absolute_difference_in_changes_between_members_as_percent_of_their_mean_size": 17.1}, "HSE06 against r²SCAN": {"on_each_member's_sign": {"agree": 3, "disagree": 0}, "on_each_pair's_order": {"agree": 2, "disagree": 0, "too_close_to_tell": 1}, "mean_difference": 0.00467, "mean_absolute_difference_as_percent_of_the_mean_size": 6.5, "mean_absolute_difference_in_changes_between_members_as_percent_of_their_mean_size": 26.9}}}, {"quantity": "the lattice's mean linear strain over the dopants' density, in Å³", "methods_and_checks": ["r²SCAN in VASP 6.6.1 (our patched build): the stress of an ordered supercell, relaxed at the undoped lattice, over the host's stiffness. Against measured lattices, for 17 dopants in Si, Ge, diamond, GaAs, GaSb and two oxides, the median error in the strain over the dopants' density was 0.25 Å³, or 9%, with every sign right, which passed our check. In those oxides, Nb's in SrTiO₃ was 1% too large, and Sn's in In₂O₃ 37% too small. It has no layered host."], "members": [{"member": "0.926% of the Ge sites (2.2×10²⁰ cm⁻³)", "r²SCAN": -9.49}, {"member": "1.56% of the Ge sites (3.7×10²⁰ cm⁻³)", "note": "In r²SCAN, TASK and LAK other states lie between the host's edges, so the cell's own gap is narrower.", "r²SCAN": -9.17}, {"member": "3.12% of the Ge sites (7.3×10²⁰ cm⁻³)", "note": "In HSE06, r²SCAN, TASK and LAK other states lie between the host's edges, so the cell's own gap is narrower.", "r²SCAN": -9.18}, {"member": "3.7% of the Ge sites (8.7×10²⁰ cm⁻³)", "note": "In HSE06, r²SCAN, TASK and LAK other states lie between the host's edges, so the cell's own gap is narrower.", "r²SCAN": -8.73}, {"member": "6.25% of the Ge sites (1.5×10²¹ cm⁻³)", "note": "In HSE06, r²SCAN, TASK and LAK other states lie between the host's edges, so the cell's own gap is narrower.", "r²SCAN": -9.15}]}]}